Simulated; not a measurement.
{"formula": "RhSi3P3", "space_group": "P1", "property": "elastic stiffness", "method": {"name": "r²SCAN, from the stresses under strains of about 1% with the atoms relaxed, at 0 K", "program": "dft", "known_error": "In our tests of r²SCAN on semiconductors and insulators without moments, the bulk modulus was typically 6% from the measured one (167 crystals), and the shear modulus 4%, mostly too high (57)."}, "notes": ["The constants are the independent ones, in Voigt's notation, with x along a and y in the plane of a and b.", "The first three moduli are a polycrystal's, as Hill's means of Reuss's and Voigt's bounds, and they give the sound speeds and the Debye temperature. The hydrostatic bulk modulus is a single crystal's, in the limit of zero pressure. The minimum conductivity is Cahill's estimate of what vibrations alone would carry in the same solid fully disordered, at high temperature, and isn't the crystal's.", "An elastically stable crystal can still have unstable vibrations."], "caution": "The crystal's structure or ground state is in some doubt; see the notes after the results.", "structure": {"cell": {"a": 4.895, "b": 4.915, "c": 5.513, "alpha": 108.88, "beta": 108.25, "gamma": 94.96}, "sites": [["Rh", "1a", 0, 0, 0], ["Si", "1a", 0.4031, 0.4073, 0.134], ["Si", "1a", 0.5843, 0.5987, 0.8643], ["Si", "1a", 0.7112, 0.1564, 0.6594], ["P", "1a", 0.1497, 0.7062, 0.6484], ["P", "1a", 0.2917, 0.8369, 0.3525], ["P", "1a", 0.8386, 0.2897, 0.3452]], "relaxed_in": "r²SCAN", "starting_structure": "a calculated one from the Alexandria database"}, "values": {"bulk_modulus_GPa": 132, "shear_modulus_GPa": 94.6, "young_modulus_GPa": 229, "poisson_ratio": 0.21, "elastically_stable": true, "elastic_constants_GPa": {"C11": 222, "C12": 89.0, "C13": 84.0, "C22": 225, "C23": 78.5, "C33": 236, "C44": 114, "C55": 118, "C66": 127, "C14": 11.0, "C15": -10.1, "C16": 14.6, "C24": -2.4, "C25": 17.1, "C26": 22.2, "C34": -15.5, "C35": -19.1, "C36": -24.5, "C45": -12.9, "C46": 12.4, "C56": 11.3}, "density_g_per_cm3": 3.99, "hydrostatic_bulk_modulus_GPa": 131, "bulk_modulus_bounds_GPa": [131, 132], "shear_modulus_bounds_GPa": [88.8, 101], "universal_anisotropy_index": 0.66, "bulk_over_shear_modulus": 1.39, "young_moduli_along_x_y_z_GPa": [169, 171, 179], "linear_compressibilities_along_x_y_z_per_TPa": [2.56, 2.57, 2.47], "longitudinal_sound_speed_km_per_s": 8.04, "transverse_sound_speed_km_per_s": 4.87, "mean_sound_speed_km_per_s": 5.38, "debye_temperature_K": 628, "minimum_lattice_thermal_conductivity_W_per_m_K": 1.5}, "ground_state": {"method": "r²SCAN", "program": "dft", "energy_above_hull_meV_per_atom": 115, "magnetic_order": "none"}, "notes_on_the_results": {"notes": ["The remaining notes are on the crystal's structure and ground state.", "The crystal lies 115 meV per atom above another structure of this formula, one from our own calculations in space group Cm.", "At its size, the gap in r²SCAN is typically 20 to 40% too narrow, by our tests, and can be under half the real one."]}, "run_times": {"this_property": ["r²SCAN relaxation in a fixed cell for the elastic constants, 12 runs (7 atoms, 490 k-points): from 24 s (4 steps) to 46 s (5 steps) on 16 vCPUs (Intel Xeon), summing to 6.9 min."]}}